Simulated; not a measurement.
{"formula": "Sr3Co2O6", "space_group": "C2/c", "property": "refractive index and optical absorption", "method": {"name": "r²SCAN+U by independent particles, moved to HSE06's gap, without excitons, local fields, phonons or spin–orbit coupling", "program": "dft", "known_error": "We have no test on magnets, and in our tests on 54 other crystals with direct gaps over 1.2 eV, it missed the refractive index measured below the gap by 3% on average."}, "notes": ["In a magnet one shift for all transitions is crude, and those within an ion's own shell, which colour many such crystals, are missing.", "The onsets share the error of HSE06's gap. In our tests on 44 magnetic insulators of 3d metals, HSE06 missed the measured gap, mostly an edge of absorption, by 0.7 eV on average, and was usually too wide.", "The remaining notes are on the crystal's structure and ground state.", "In our tests on oxides, the gap in r²SCAN with a U missed measured ones by 0.5 eV on average, and was about as often too wide as too narrow.", "r²SCAN+U can choose the wrong magnetic order, or give one to a crystal that really has none.", "With a U, an order of the d orbitals can distort a crystal far more than it really does."], "structure": {"cell": {"a": 9.001, "b": 9.531, "c": 6.512, "beta": 95.2}, "sites": [["Sr", "4e", 0, 0.1171, 0.25], ["Sr", "8f", 0.1872, 0.4331, 0.3802], ["Co", "4c", 0.25, 0.25, 0], ["Co", "4e", 0, 0.7448, 0.25], ["O", "8f", 0.0609, 0.3431, 0.0254], ["O", "8f", 0.1255, 0.0937, 0.9061], ["O", "8f", 0.2225, 0.3124, 0.7173]], "relaxed_in": "r²SCAN+U (U = 2.3 eV on Co)", "starting_structure": "a calculated one from the Materials Project"}, "values": {"refractive_index_at_long_wavelengths": 2.11, "electronic_permittivity": 4.47, "refractive_index_at_589_nm": 2.22, "refractive_index_at_589_nm_by_polarisation": {"along b": 2.11, "at 33° from c": 2.12, "at 38° from a": 2.41}, "birefringence_at_long_wavelengths": 0.221, "birefringence_at_589_nm": 0.299, "abbe_number": 12, "onset_of_direct_absorption_at_1_per_μm_eV": 2.92, "onset_above_band_gap_eV": 0.16, "onset_of_direct_absorption_at_10_per_μm_eV": 3.38, "direct_absorption_at_589_nm_per_μm": 0, "efficiency_of_an_ideal_solar_cell_0.5_μm_thick_by_direct_absorption_percent": 5.9}, "ground_state": {"method": "r²SCAN+U", "program": "dft", "energy_above_hull_meV_per_atom": 0, "magnetic_order": "antiferromagnetic", "kind_of_order_is_decided_in_this_method": false}, "notes_on_the_results": {"notes": ["Every transition is moved up by 1.15 eV, which makes the least direct gap 2.76 eV, as in HSE06. That is also its band gap.", "The transition across r²SCAN+U's least direct gap is forbidden or nearly so: its Kane energy 2|p|²/m is under 0.01 eV. The first transition at that point whose mean Kane energy is 1 eV or more lies 2.81 eV higher.", "Some polarisation reaches 1 per μm at 2.83 eV, and at 3.17 eV all of them do, a spread of 0.34 eV. The first polarisation lies at 29° from a and the last at 36° from b, 58° apart. In between, the strongest absorption falls back to 1.2 per μm, at 2.91 eV.", "Up to 10 eV, the mean ε₂, smoothed, has peaks of 2.3 at 3.7 eV, 4.3 at 5.7 eV and 4.3 at 7.2 eV.", "Sunlight (AM1.5G) offers 3.5 mA/cm² above the band gap of 2.76 eV, of which a film 500 nm thick on a mirror, with no reflection at its front, absorbs 2.6. With only the radiative loss of a perfect absorber with that gap, a film's efficiency would be 5.9%.", "The remaining notes are on the crystal's structure and ground state.", "The crystal's relaxation began in space group R-3c with 22 atoms in the primitive cell, and didn't keep that symmetry."]}, "run_times": {"this_property": ["HSE06 single point with band energies (44 atoms, 18 k-points, bands at 2 k-points, spin-polarised): 2.1 min on 32 vCPUs (AMD EPYC).", "r²SCAN+U single point with independent-particle optics, 2 runs (44 atoms, 72 k-points, spin-polarised): 3.6 min (1 k-point for the optics, 161 empty bands) and 1.7 h (223 empty bands) on 16 vCPUs (AMD EPYC).", "Together these used 30 vCPU-hours."]}}